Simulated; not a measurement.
{"formula": "Zn2GeTe4", "space_group": "I-42m", "property": "Seebeck coefficient against doping and temperature", "of": {"carriers": "holes"}, "method": {"name": "Boltzmann equation at a constant relaxation time, on HSE06's bands with spin–orbit coupling, as our own script fitted them to its levels and r²SCAN's", "program": "The DFT code and BoltzTraP2 26.3.1", "known_error": "In our tests on 16 doped crystals with gaps under 1 eV in r²SCAN, it missed 66 measured coefficients by 20 μV/K in the median, and nine in ten by under 70."}, "notes": ["BoltzTraP2 interpolated the bands from 173 k-points that symmetry leaves distinct, and misses further points near the edges by about 1 meV.", "Each mass is that of one parabolic band with as many holes and the same conductivity or Seebeck coefficient. Those are of the holes alone, and count the undoped crystal's own among them.", "The values without an axis are for grains of all orientations side by side.", "While one sign of carrier conducts, the coefficient depends on how the relaxation time changes with energy, and not on its length. The second set of values has scattering in proportion to the density of states, which in doped crystals missed measurements by more, nearly always falling short, and sometimes had the wrong sign.", "The highest power factor is sought among the dopings of 10¹⁷ to 10²¹ per cm³ that give the coefficient the carriers' own sign, and leave the Fermi level within 0.5 eV of the gap.", "Doping only moves the Fermi level in the static crystal's bands, which is crude at 10²¹ per cm³. Phonon drag and polarons are left out, and whether the crystal can be so doped or so heated isn't calculated.", "The remaining notes are on the crystal's structure and ground state.", "Without spin–orbit coupling, a narrow gap in r²SCAN+rVV10 of a compound of Sb, Te, Hg or Tl can be too wide as well as too narrow.", "With spin–orbit coupling a gap in r²SCAN+rVV10 is usually too narrow, so it needn't be nearer the real one than the gap without."], "caution": "Some of these results are doubtful; see the notes after them.", "values": {"net_doping_per_cm3": [1e+18, 1e+19, 1e+20, 1e+21], "seebeck_coefficient_microvolt_per_K": {"300 K": [470, 278, 113, 32], "600 K": [571, 374, 189, 63], "900 K": [538, 431, 241, 91]}, "seebeck_coefficient_with_scattering_by_density_of_states_microvolt_per_K": {"300 K": [388, 206, 72, 9], "600 K": [500, 306, 131, 20], "900 K": [411, 360, 176, 33]}, "seebeck_coefficient_by_axis_microvolt_per_K": {"a": {"300 K": [477, 283, 113, 31], "600 K": [572, 375, 188, 61], "900 K": [528, 430, 239, 87]}, "c": {"300 K": [457, 268, 113, 34], "600 K": [568, 372, 190, 68], "900 K": [557, 434, 246, 100]}}, "conductivity_over_relaxation_time_1e18_per_ohm_m_s": {"300 K": [0.051, 0.51, 5.1, 41], "600 K": [0.049, 0.49, 4.8, 40], "900 K": [0.053, 0.47, 4.6, 38]}, "conductivity_over_relaxation_time_by_axis_1e18_per_ohm_m_s": {"a": {"300 K": [0.05, 0.5, 5.2, 41], "600 K": [0.05, 0.5, 4.9, 39], "900 K": [0.054, 0.47, 4.6, 37]}, "c": {"300 K": [0.053, 0.52, 4.9, 41], "600 K": [0.049, 0.48, 4.7, 41], "900 K": [0.052, 0.46, 4.5, 39]}}, "undoped_seebeck_coefficient_microvolt_per_K": {"600 K": 4, "900 K": 18}, "undoped_seebeck_coefficient_with_scattering_by_density_of_states_microvolt_per_K": {"600 K": -308, "900 K": -174}, "undoped_seebeck_coefficient_by_axis_microvolt_per_K": {"a": {"600 K": -29, "900 K": -18}, "c": {"600 K": 80, "900 K": 103}}, "undoped_conductivity_over_relaxation_time_1e18_per_ohm_m_s": {"600 K": 0.00074, "900 K": 0.025}, "undoped_conductivity_over_relaxation_time_by_axis_1e18_per_ohm_m_s": {"a": {"600 K": 0.00077, "900 K": 0.026}, "c": {"600 K": 0.00068, "900 K": 0.022}}, "undoped_carriers_of_each_sign_per_cm3": {"600 K": 7300000000000000.0, "900 K": 2.7e+17}, "fermi_level_below_the_valence_band_top_eV": {"300 K": [-0.07, 0.0, 0.09, 0.36], "600 K": [-0.2, -0.08, 0.06, 0.34], "900 K": [-0.35, -0.18, 0.02, 0.32]}, "conductivity_mass_in_electron_masses": {"300 K": [0.55, 0.55, 0.56, 0.69], "600 K": [0.57, 0.57, 0.58, 0.71], "900 K": [0.6, 0.61, 0.62, 0.75]}, "seebeck_mass_in_electron_masses": {"300 K": [0.83, 0.85, 0.9, 1.1], "600 K": [0.91, 0.91, 0.94, 1.1], "900 K": [0.96, 0.96, 0.98, 1.1]}, "highest_power_factor_over_relaxation_time_1e10_W_per_m_K2_s": {"300 K": 6.5, "600 K": 19, "900 K": 35}, "doping_at_that_power_factor_per_cm3": {"300 K": 9e+19, "600 K": 3e+20, "900 K": 4e+20}, "seebeck_coefficient_at_that_power_factor_microvolt_per_K": {"300 K": 122, "600 K": 123, "900 K": 135}, "gap_of_these_bands_eV": 0.88}, "structure": {"cell": {"a": 6.056, "c": 11.534}, "sites": [["Zn", "4d", 0, 0.5, 0.25], ["Ge", "2a", 0, 0, 0], ["Te", "8i", 0.2398, 0.2398, 0.3828]], "relaxed_in": "r²SCAN+rVV10", "starting_structure": "a calculated one, made by putting other elements into a structure from the Materials Project or the Crystallography Open Database and relaxing it with the learned potential PET-OMat"}, "ground_state": {"method": "r²SCAN+rVV10", "program": "dft", "energy_above_hull_meV_per_atom": 17, "magnetic_order": "none"}, "notes_on_the_results": {"notes": ["The bands are r²SCAN's, corrected by a fit to HSE06's own levels at 46 k-points. Near the edges the fit misses a point that is left out of it by about 2 meV, on average.", "The bands have a gap of 0.88 eV, against a gap of 0.50 eV in r²SCAN with spin–orbit coupling. HSE06 was made self-consistent on a thin k-mesh, which can widen a narrow gap by about 0.05 eV.", "Within 0.3 eV of their top, the valence bands have maxima at Γ (one valley) and at Γ (one valley, 0.04 eV lower).", "The undoped crystal's own electrons and holes change the coefficient by 10 μV/K or more up to 10¹⁸ per cm³ at 900 K, and the second set's often at heavier doping and lower temperature too. Those values hang on the gap, and on giving electrons and holes the same relaxation time.", "The undoped values hang on the gap, and the coefficient above all on the assumption that electrons and holes have the same relaxation time. At 600 and 900 K the two sets disagree even in its sign, so the bands alone don't settle it. At 600 K they hold only for a perfect crystal, since a real one's defects can outnumber so few carriers. At 300 K the gap is too wide for the sums to give them."]}, "run_times": {"this_property": ["r²SCAN single point, 2 runs (7 atoms): 7 s (200 k-points) and 8 s (75 k-points) on 4 vCPUs (AMD EPYC).", "r²SCAN single point with band energies, 2 runs (7 atoms, 5×5×5 k-mesh): 10 s (bands at 10 k-points) and 19 s (bands at 70 k-points) on 4 vCPUs (Intel Xeon 6975P-C).", "r²SCAN+SOC single point with band energies, 4 runs (7 atoms, 5×5×5 k-mesh): from 9 s (bands at 27 k-points) to 42 s (bands at 100 k-points) on 16 vCPUs, summing to 95 s.", "r²SCAN+SOC single point with band energies (7 atoms, 5×5×5 k-mesh, bands at 5 k-points): 63 s on 4 vCPUs (Intel Xeon Platinum 8259CL).", "Gaussian-process model of a hybrid's correction to the bands, 3 runs: 1 to 2 s each on 4 vCPUs (Intel Xeon), summing to 4 s.", "HSE06+SOC single point with band energies, 2 runs (7 atoms, 16 k-points, light settings): 2.5 min (bands at 23 k-points) and 3.0 min (bands at 18 k-points) on 16 vCPUs (AMD EPYC).", "BoltzTraP2, band interpolation and Boltzmann transport (7 atoms, 8 bands, 173 irreducible k-points): 7 s on 4 vCPUs (Intel Xeon).", "BoltzTraP2, band interpolation and search for valleys (7 atoms, 8 bands, 173 irreducible k-points): 8 s on 4 vCPUs (Intel Xeon).", "Together these used 2.0 vCPU-hours."]}}